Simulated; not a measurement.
{"formula": "Y8As4P3S", "space_group": "R-3m", "property": "Bader charges", "method": {"name": "r²SCAN, with Bader's analysis of the density", "program": "our DFT code", "known_error": "In our tests on over 100 crystals, our DFT code's and VASP's mean charges of an element differed by 0.01 e in the median, and by about 0.3 e at most, in perchlorates, where our DFT code's match a calculation with all the electrons."}, "notes": ["A Bader charge is not an oxidation state: in a salt it's usually smaller, and in an alloy it also counts how the atoms share the space.", "Our own script averages the atoms' charges, and gives any maximum of the density on a bond between two like atoms of a non-metal or metalloid to those atoms.", "Electrons between the atoms, as in an electride, count as an atom's unless the density has a maximum there."], "values": {"mean_charges_e": {"Y": 1.84, "As": -1.85, "P": -1.92, "S": -1.53}, "mean_basin_volumes_Å3": {"Y": 15.3, "As": 32.9, "P": 31.4, "S": 28.9}}, "structure": {"cell": {"a": 8.11, "c": 19.86}, "sites": [["Y", "6c", 0, 0, 0.248], ["Y", "18h", 0.1649, 0.8351, 0.0846], ["As", "3a", 0, 0, 0], ["As", "9e", 0.5, 0, 0], ["P", "9d", 0.5, 0, 0.5], ["S", "3b", 0, 0, 0.5]], "relaxed_in": "r²SCAN", "starting_structure": "a calculated one from the Alexandria database"}, "ground_state": {"method": "r²SCAN", "program": "our DFT code", "energy_above_hull_meV_per_atom": 4, "magnetic_order": "none"}, "run_times": {"this_property": ["Our DFT code, r²SCAN single point with Bader charges (16 atoms, 8×8×8 k-mesh): 22 s on 16 vCPUs (AMD EPYC)."]}}